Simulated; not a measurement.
{"formula": "YSc15Zr4", "space_group": "P4/mmm", "property": "Bader charges", "method": {"name": "r²SCAN, with Bader's analysis of the density", "program": "our DFT code", "known_error": "In our tests on over 100 crystals, our DFT code's and VASP's mean charges of an element differed by 0.01 e in the median, and by about 0.3 e at most, in perchlorates, where our DFT code's match a calculation with all the electrons."}, "notes": ["Sites are numbered by element in the order of the structure's list, and are given only where an element's atoms differ by 0.05 e or more.", "A Bader charge is not an oxidation state: in a salt it's usually smaller, and in an alloy it also counts how the atoms share the space.", "Our own script averages the atoms' charges, and gives any maximum of the density on a bond between two like atoms of a non-metal or metalloid to those atoms.", "Electrons between the atoms, as in an electride, count as an atom's unless the density has a maximum there.", "The remaining notes are on the crystal's structure and ground state.", "r²SCAN can give a metal moments that are too large, or that the real one lacks, and can choose the wrong order."], "caution": "The crystal's structure or ground state is in some doubt; see the notes after the results.", "structure": {"cell": {"a": 4.686, "c": 22.72}, "sites": [["Y", "1a", 0, 0, 0], ["Sc", "1c", 0.5, 0.5, 0], ["Sc", "2e", 0, 0.5, 0.5], ["Sc", "2h", 0.5, 0.5, 0.2052], ["Sc", "2h", 0.5, 0.5, 0.4019], ["Sc", "4i", 0, 0.5, 0.1099], ["Sc", "4i", 0, 0.5, 0.3049], ["Zr", "2g", 0, 0, 0.2047], ["Zr", "2g", 0, 0, 0.4022]], "relaxed_in": "r²SCAN", "starting_structure": "a calculated one from the Alexandria database"}, "values": {"mean_charges_e": {"Y": 0.58, "Sc": 0.63, "Zr": -2.49}, "charges_of_unlike_sites_e": {"Sc1": -0.95, "Sc2": 0.77, "Sc3": 0.8, "Sc4": 0.81, "Sc5": 0.62, "Sc6": 0.78}, "mean_basin_volumes_Å3": {"Y": 25.4, "Sc": 19.4, "Zr": 45.7}}, "ground_state": {"method": "r²SCAN", "program": "our DFT code", "energy_above_hull_meV_per_atom": 81, "magnetic_order": "antiferromagnetic", "kind_of_order_is_decided_in_this_method": false}, "notes_on_the_results": {"notes": ["The remaining notes are on the crystal's structure and ground state.", "The magnetic order is undecided, since the lowest states are too close to rank with confidence."]}, "run_times": {"this_property": ["Our DFT code, r²SCAN single point with Bader charges, with its SCF unconverged (40 atoms, 196 k-points, spin-polarised): 23 min on 16 vCPUs (AMD EPYC).", "Our DFT code, r²SCAN single point with Bader charges (40 atoms, 196 k-points, spin-polarised): 32 min on 32 vCPUs (AMD EPYC).", "Together these used 23 vCPU-hours."]}}